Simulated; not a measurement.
{"formula": "Ba4AsSe2", "space_group": "Cmcm", "property": "Bader charges", "method": {"name": "r²SCAN+rVV10, with Bader's analysis of the density", "program": "our DFT code", "known_error": "In our tests on over 100 crystals, our DFT code's and VASP's mean charges of an element differed by 0.01 e in the median, and by about 0.3 e at most, in perchlorates, where our DFT code's match a calculation with all the electrons."}, "notes": ["Sites are numbered by element in the order of the structure's list, and are given only where an element's atoms differ by 0.05 e or more.", "A Bader charge is not an oxidation state: in a salt it's usually smaller, and in an alloy it also counts how the atoms share the space.", "Our own script averages the atoms' charges, and gives any maximum of the density on a bond between two like atoms of a non-metal or metalloid to those atoms.", "Electrons between the atoms, as in an electride, count as an atom's unless the density has a maximum there.", "The remaining notes are on the crystal's structure and ground state.", "r²SCAN+rVV10 can give a metal moments that are too large, or that the real one lacks, and can choose the wrong order."], "caution": "The crystal's structure or ground state is in some doubt; see the notes after the results.", "structure": {"cell": {"a": 4.644, "b": 15.111, "c": 15.492}, "sites": [["Ba", "4a", 0, 0, 0], ["Ba", "4c", 0, 0.4568, 0.25], ["Ba", "8f", 0, 0.2766, 0.6293], ["As", "4c", 0, 0.114, 0.25], ["Se", "8f", 0, 0.3644, 0.0592]], "relaxed_in": "r²SCAN+rVV10", "starting_structure": "a calculated one from the Alexandria database"}, "values": {"mean_charges_e": {"Ba": 1.25, "As": -1.93, "Se": -1.47}, "charges_of_unlike_sites_e": {"Ba1": 1.39, "Ba2": 1.19, "Ba3": 1.21}, "mean_basin_volumes_Å3": {"Ba": 32.7, "As": 52.2, "Se": 42.7}, "electrons_outside_the_atoms_per_formula_unit": 0.13}, "ground_state": {"method": "r²SCAN+rVV10", "program": "our DFT code", "energy_above_hull_meV_per_atom": 70, "magnetic_order": "ferromagnetic", "kind_of_order_is_decided_in_this_method": false}, "notes_on_the_results": {"notes": ["The density has maxima away from the nuclei, whose 0.13 electrons per formula unit belong to no atom.", "The remaining notes are on the crystal's structure and ground state.", "The magnetic order is undecided, since a rougher run with opposed spins, which are slight within the atomic spheres, ended near or below parallel spins and wasn't followed up.", "The ground state's bands, in r²SCAN+rVV10, touch or overlap only slightly, and that functional can close a real gap."]}, "run_times": {"this_property": ["Our DFT code, r²SCAN+rVV10 single point with Bader charges (14 atoms, 192 k-points, spin-polarised): 73 s on 16 vCPUs (Intel Xeon)."]}}